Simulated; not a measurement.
{"formula": "Ca3PdSi3", "space_group": "Cmcm", "property": "optical response and colour of a metal", "method": {"name": "r²SCAN", "program": "dft", "known_error": "In our tests on 21 metals, its reflectance near 633 nm missed the measured one by 4 percentage points in the median, but by 19 to 28 in copper, TiN and AuAl₂, and in an earlier test by 38 in VN."}, "notes": ["The spectrum is that of independent particles, without local fields or spin–orbit coupling. The free electrons' damping isn't calculated, but taken as 0.1 eV. The transitions between bands are smeared by 0.1 eV, and their lifetimes, which would smooth peaks and dips, are left out.", "A reflectance is a flat surface's at normal incidence, and the colour is that of its mirror reflection in daylight. They and ε are means over polarisations. The film is free-standing and has that mean ε, and the sunlight is AM1.5G. The sphere is far smaller than the wavelength, and a value for a range is a mean over photon energy.", "The lowest plasmon is taken as the first energy at which ε₁ rises through zero with an ε₂ under 2, or under 5 if that zero is sharp. The strongest peak of energy loss can lie far higher. Over 8 eV ε₁ often grazes zero, so the plasmon can be many eV wide, and another zero could have counted. Its energy hasn't been tested against measurement."], "structure": {"cell": {"a": 4.234, "b": 10.673, "c": 13.274}, "sites": [["Ca", "4c", 0, 0.0123, 0.25], ["Ca", "8f", 0, 0.276, 0.6038], ["Pd", "4a", 0, 0, 0], ["Si", "4c", 0, 0.3104, 0.25], ["Si", "8f", 0, 0.4346, 0.0909]], "relaxed_in": "r²SCAN", "starting_structure": "a calculated one from the Alexandria database"}, "values": {"unscreened_plasma_energy_of_free_electrons_eV": 1.82, "least_unscreened_plasma_energy_over_polarisations_eV": 1.08, "polarisation_of_plasmon_and_onset": "along a", "lowest_plasmon_eV": 14.27, "interband_onset_eV": null, "reflectance_percent": {"450 nm": 46, "550 nm": 50, "633 nm": 49, "650 nm": 50}, "permittivity_at_633_nm": {"ε1": 1.6, "ε2": 16}, "interband_ε2": {"0.5 eV": 5.2, "0.75 eV": 14, "1 eV": 26, "1.25 eV": 24, "1.5 eV": 26, "2 eV": 15, "3 eV": 9.5, "5 eV": 7.1}, "colour_CIELAB": {"L*": 76, "a*": -1, "b*": 3, "C*": 4}, "sunlight_absorbed_by_an_opaque_piece_percent": 51, "daylight_through_a_10_nm_film_percent": 30, "width_of_hyperbolic_range_eV": 0.0, "absorption_of_a_small_sphere_in_water_um2_per_um3": {"400 to 700 nm": 18, "700 to 1350 nm": 4.4}, "mean_interband_ε2_from_800_to_2500_nm": 21}, "ground_state": {"method": "r²SCAN", "program": "dft", "energy_above_hull_meV_per_atom": 43, "magnetic_order": "none"}, "notes_on_the_results": {"notes": ["The free electrons' plasma energy is 1.82 eV (2.3 along a, 1.1 along b and 1.9 along c). The plasmon is given for light polarised along a, where the crystal conducts best. That polarisation's ε₁ first rises through zero at 0.39 eV, but with an ε₂ of 10 that is too damped to count as a plasmon. The lowest zero that is sharp, or has little loss, is the plasmon at 14.27 eV.", "Up to 8 eV, the mean ε₂ of the transitions between bands has a local peak of 27 at 1.4 eV. For light polarised along a, the ε₂ of the transitions between bands is already over 1 at 0.3 eV, the lowest energy that is looked at, so no onset is given. A clear window, in which it stays under 1 just above the plasmon, is looked for only where the plasmon lies under 5 eV.", "At 633 nm, by axis, ε is 2.4 + 17i along a, 9.7 + 9.5i along b and −7.2 + 21i along c. Depending on the polarisation, it reflects 49% along a, 36% along b and 62% along c, a contrast of 26 points.", "The absorption of a small sphere of it in water has no strong, clear peak between 0.5 and 5 eV, but rises to 72 μm² per μm³ by 5 eV. The sphere's plasmon needs ε₁ near −3.5 and a small ε₂.", "From 1.63 eV to 4.77 eV, ε₁ is negative for one polarisation and positive for another, and that is the widest of several such stretches. But to count as hyperbolic it has to be larger in size than ε₂ in both, and no such range is 0.05 eV wide. Within that stretch it comes nearest at 1.92 eV, where ε is 2.0 + 17i along a, 9.4 + 9.6i along b and −8.2 + 22i along c."]}, "run_times": {"this_property": ["r²SCAN single point with independent-particle optics (14 atoms, 192 k-points, 187 bands, k·p interpolation between the k-points): 3.4 min on 4 vCPUs (AMD EPYC)."]}}